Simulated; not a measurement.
{"formula": "C10H6I2", "space_group": "Cc", "property": "effective masses", "method": {"name": "r²SCAN+rVV10 without spin–orbit coupling or phonons, as the bare bands' conductivity masses, averaged over each edge's carriers at 300 K", "program": "The DFT code and BoltzTraP2 26.3.1"}, "notes": ["A carrier's mass is the harmonic mean over directions.", "The distance to the next band is the least at one k-point, among the states within 0.1 eV of the edge.", "A density-of-states mass gives the effective density of states at 300 K, and can lie under the conductivity mass where a band isn't parabolic.", "Spin–orbit coupling on its heavy atoms can change the masses markedly.", "Coordinates of k are in the reciprocal axes of the conventional cell."], "caution": "Some of these results are doubtful; see the notes after them.", "structure": {"cell": {"a": 7.44, "b": 23.737, "c": 5.518, "beta": 97.15}, "sites": [["C", "4a", 0, 0.0546, 0], ["C", "4a", 0.0104, 0.1305, 0.3218], ["C", "4a", 0.0565, 0.3468, 0.4522], ["C", "4a", 0.1599, 0.0623, 0.8981], ["C", "4a", 0.1726, 0.1583, 0.3009], ["C", "4a", 0.2942, 0.1022, 0.9554], ["C", "4a", 0.299, 0.1477, 0.1421], ["C", "4a", 0.4348, 0.4151, 0.6868], ["C", "4a", 0.455, 0.1077, 0.8482], ["C", "4a", 0.4619, 0.1771, 0.1301], ["H", "4a", 0.1858, 0.3327, 0.4047], ["H", "4a", 0.1838, 0.0328, 0.7543], ["H", "4a", 0.2053, 0.1931, 0.427], ["H", "4a", 0.3042, 0.4289, 0.7336], ["H", "4a", 0.4147, 0.4797, 0.424], ["H", "4a", 0.4325, 0.3532, 0.9603], ["I", "4a", 0.0323, 0.4456, 0.0804], ["I", "4a", 0.0579, 0.2561, 0.8518]], "relaxed_in": "r²SCAN+rVV10", "starting_structure": "a measured one from the Crystallography Open Database"}, "values": {"electron_mass_mₑ": 2.3, "electron_masses_by_direction_mₑ": {"at 2° from a": 0.9, "at 2° from the normal to the ab plane": 5.3, "along b": 49}, "electron_density_of_states_mass_mₑ": 3.1, "effective_density_of_conduction_states_at_300_K_per_cm3": 1.4e+20, "conduction_bottom_at": "Γ", "distance_to_the_next_conduction_band_eV": 0.05, "hole_mass_mₑ": 7.6, "hole_masses_by_direction_mₑ": {"at 12° from c": 4.8, "at 12° from the normal to the bc plane": 8.0, "along b": 16}, "hole_density_of_states_mass_mₑ": 5.2, "effective_density_of_valence_states_at_300_K_per_cm3": 3e+20, "valence_top_at": "zone-boundary point k = (0, 1, 0)", "distance_to_the_next_valence_band_eV": 0.09}, "ground_state": {"method": "r²SCAN+rVV10", "program": "dft", "energy_above_hull_meV_per_atom": 269, "magnetic_order": "none"}, "notes_on_the_results": {"notes": ["The remaining notes are on the crystal's structure and ground state.", "In our tests on crystals of molecules, so narrow a gap in r²SCAN+rVV10 was typically 25 to 40% narrower than HSE06's, which may itself be too narrow."], "on_the_method": {"known_error": "We have no test on crystals of molecules or on bands as narrow as its holes', whose masses depend strongly on the functional, and whose real carriers often hop as small polarons."}}, "run_times": {"this_property": ["r²SCAN+rVV10 single point with band energies, 5 runs (36 atoms, 18 k-points): from 13 s (bands at 46 k-points) to 57 s (bands at 320 k-points) on 16 vCPUs (AMD EPYC), summing to 3.4 min.", "BoltzTraP2, band interpolation and Boltzmann transport (36 atoms, 4 bands, 555 irreducible k-points): 3 s on 4 vCPUs (Intel Xeon).", "Together these used 54 vCPU-minutes."]}}